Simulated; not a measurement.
{"step": "Ti(CH3)Cl3* → Ti(CH2)Cl3* + H*", "covered_by": "I*, 8 in the cell, or 5.9 a nm²", "face": "C54-TiSi₂(111)", "about": "Part of a network of reactions for the thermal atomic layer deposition of TiSi2 on itself. The slab was cut from the crystal at rev-vdW-DF2's lattice (a = 4.805, b = 8.267, c = 8.541 Å), and is 6.9 Å thick, with its lowest 42% of atoms held and Si outermost. In rev-vdW-DF2 it had the lowest surface energy of 26 endings of 9 low-index faces that aren't polar, each in its smallest cell, at chemical potentials midway between those of the film's equilibria with its two neighbouring solids. In rev-vdW-DF2's tests of this slab with Cl, CO and an adatom, a finer k-mesh than the energies' moved an energy of adsorption by up to 0.01 eV (1.1%), a wider cell (where the site was the same) by 0.006 eV (0.5%), and more held layers by 0.04 eV (3.5%), where the percentages are of those energies' mean size. The film is taken to be this form of the crystal, though it may grow in another, or be amorphous.", "method": "Plane-wave PAW DFT in our DFT code. rev-vdW-DF2 made the structures and vibrations, from starts that learned potentials proposed, and r²SCAN+rVV10, optB88-vdW and RPBE are single points on those structures. optB88-vdW is close kin to rev-vdW-DF2, so their agreement shows little. RPBE has no dispersion, so it binds large fragments too weakly, to the slab and to each other. A star marks what is adsorbed. Energies are electronic, with no zero-point energy unless they say so. PET-MAD ran with D3 dispersion. The slab is Ti24Si48, with its lowest 30 atoms held, in a cell of 1.36 nm² by 27.5 Å, with a dipole correction. Its k-mesh is 2×2 shifted for structures and 3×3 for energies, which are extrapolated from a Gaussian smearing of 0.2 eV. Each energy had a search for lower electronic states. rev-vdW-DF2's also tested for a magnet, and the other methods have spin only where it found one. In a bond or a structure the slab's atoms are marked (s) and the layer's (l), and z is from the slab's highest atom under the layer alone. Atoms count as bonded within 1.22 times the sum of their covalent radii plus 0.1 Å, and hollows of different stacking aren't told apart. Wavenumbers are with the slab held still, so by the reduced mass the stretch of a bond to one of its atoms is too low, by up to about half where that atom is much the lighter. The layer is held still too, so the stretch of a heavy atom's bond to one of its light atoms can be several times too low. The layer's copies are spectators, and whatever the equation names is added to them. Every structure has that same count, which stay whole on the slab but are arranged anew, and its energy is taken against the layer alone, as its own search arranged it, which needn't be the lowest way. What is added can squeeze the spectators into the rest of a small cell, which can cost more than on a wide face at this coverage. Only a metal atom that is added, bare or in a complex, may bond to spectators, and not if one of its ligands is their like. Any other bond to one counts as another species, and so as another step. Whether such a layer would form, or last at a process's temperature, isn't tested here. Each reactant and product is at its lowest found, in a cell of its own with the whole layer. But Ti(CH3)Cl3* was sought by landing the free molecule, so a lower form may lie behind a barrier. A path may pass through such a form, and the values still count from the given one.", "the_layer_alone_in_rev-vdW-DF2": {"copies_by_their_bonds": {"I to 1 Si and 1 Ti": 6, "I to 1 Si": 2}}, "search": "The learned potential PET-MAD began 18 scans and 40 guesses with the bonds half made, tried tops in 112 further arrangements of the spectators, and refined the lowest. A further search put DFT's top on the clean face among the spectators. DFT tried only the lowest few paths, and a lower one may exist. Moves between sites, of the spectators too, are taken to be faster than the step.", "known_errors": ["Against 15 barriers of small molecules on Ru, Rh, Ir and NiAl, derived from measurements (three are those of functionals that match molecular beams, one of them RPBE), the mean absolute error was 0.41 eV (46% of the mean size) in rev-vdW-DF2, 0.50 (55%) in r²SCAN+rVV10, 0.35 (39%) in optB88-vdW and 0.16 (18%) in RPBE. On average rev-vdW-DF2 put the 7 from the gas 0.56 eV (77%) too low, the 5 splittings on the surface 0.29 eV (31%) too low and the 3 recombinations 0.28 eV (22%) too high. In rev-vdW-DF2, 29 differences between them of over 0.2 eV (0.87 on average) were 58% off, and 86% had the right sign. So rev-vdW-DF2 missed our pass mark (0.2 eV and 25%, with differences under 50% off and 85% right in sign). RPBE met it. Trends between faces are barely tested. No measured case had a halogen, a precursor or a large ligand, or was on Mo or a silicide.", "In all 26 whole reactions that were checked against tabulated enthalpies (of metal halides, carbonyls and RuO₄), all four methods put the way from the gaseous precursor to the film too far uphill, by a mean 1.6 to 1.9 eV a molecule (47% to 57% of the mean size). Their spread doesn't show this error, and how it's shared among the steps is unknown.", "That check is of clean faces. Among spectators only two values were checked, water's binding among O on Ru and CO's barrier to burning among O on Rh (with 0.44 of a layer, against the measured 0.5), and the mean absolute error was 0.18 eV (20% of the mean size) in rev-vdW-DF2, 0.33 (37%) in r²SCAN+rVV10, 0.18 (21%) in optB88-vdW and 0.27 (30%) in RPBE. These are too few for a pass.", "A lower arrangement may exist. A fragment that is no step's reactant has seldom had such a start.", "Of 161 random states and tops on covered faces, a search twice as long from another seed found one lower by over 0.1 eV for 29 (18%), by 1.12 eV at most, and only a higher one for 25. It found one for 1 of the 2 that had none.", "In 14 random cases with no spin in the narrower cells, VASP's r²SCAN+rVV10 gave the saddles' heights over their two ends within 0.008 eV of this program's on average (1.0% of their mean size), and 0.04 eV at worst."], "outcome": "The top is a saddle that was converged on DFT's forces, with a negative curvature along its mode. DFT relaxations from its two sides gave the structures before and after it. Those could stop at 0.05 eV/Å, so either may be a shelf and no true minimum.", "top_above_the_reactants_eV": {"covered": {"rev-vdW-DF2": 1.78, "r²SCAN+rVV10": 1.92, "optB88-vdW": 1.94, "RPBE": 2.67, "range": "0.89 eV, 43% of their mean size (0.16 eV without RPBE)"}, "clean": {"rev-vdW-DF2": 0.97, "r²SCAN+rVV10": 0.96, "optB88-vdW": 1.08, "RPBE": 1.23}}, "top_above_the_free_molecule_eV": {"covered": {"rev-vdW-DF2": 1.31, "r²SCAN+rVV10": 1.47, "optB88-vdW": 1.31, "RPBE": 3.14, "range": "1.83 eV, 101% of their mean size (0.16 eV without RPBE)", "signs": "agree"}, "clean": {"rev-vdW-DF2": -0.13, "r²SCAN+rVV10": -0.12, "optB88-vdW": -0.06, "RPBE": 1.32}}, "rise_of_the_top_from_the_clean_face_eV": {"rev-vdW-DF2": 1.45, "r²SCAN+rVV10": 1.59, "optB88-vdW": 1.37, "RPBE": 1.82, "range": "0.45 eV, 29% of their mean size (0.22 eV without RPBE)", "signs": "agree"}, "rates": {"about": "By transition-state theory, at kT/h over the highest in free energy of the top and the two sides, with no tunnelling, diffusion or count of equivalent paths. Where two fragments meet, a constant is per site, and is to be multiplied by both coverages. The adsorbate's atoms vibrate harmonically on a rigid slab, with imaginary modes and those under 50 cm⁻¹ raised to that, which understates the entropy of what is loosely bound. They leave out the layer's own vibrations and the entropy of its arrangements. The products apart have no energy here, so no rise to them is counted.", "°C": [200, 300, 400], "forward": {"rev-vdW-DF2_zero_point_change_to_the_top_eV": -0.15, "rev-vdW-DF2_prefactor_over_the_top_at_300_°C_per_s": "4.4e+11", "log10_rate_constant_per_s": {"rev-vdW-DF2": [-5.7, -2.7, -0.5], "r²SCAN+rVV10": [-7.2, -3.9, -1.6], "optB88-vdW": [-7.4, -4.1, -1.7], "RPBE": [-15.2, -10.5, -7.2], "range": [9.5, 7.8, 6.7], "range_without_RPBE": [1.7, 1.4, 1.2]}}, "from_the_gas": {"about": "Of an ideal gas that is trapped at every collision, and then either leaves or takes this step, on 15 sites a nm². It assumes a free way to where the path begins, which may be a ready hole in the layer, so the real chance may be orders of magnitude lower.", "collisions_per_site_and_s_at_10_Pa": [6200.0, 5600.0, 5200.0], "log10_chance_per_collision_if_the_way_in_is_free": {"rev-vdW-DF2": [-17.8, -15.5, -13.8], "r²SCAN+rVV10": [-19.5, -16.8, -14.9], "optB88-vdW": [-17.8, -15.5, -13.8], "RPBE": [-37.3, -31.6, -27.5], "range": [19.5, 16.1, 13.7], "range_without_RPBE": [1.7, 1.3, 1.1]}}}, "in_rev-vdW-DF2": {"apart": {"Ti(CH3)Cl3*": "it lies clear of the slab", "H*": "H to 1 Si"}, "along_the_path": {"before": {"eV_against_the_top_on_the_structures_mesh": -1.4, "parting_C2–H4_Å": 1.1, "bonded": "it lies clear of the slab"}, "top": {"eV_against_the_top_on_the_structures_mesh": 0.0, "parting_C2–H4_Å": 1.66, "bonded": "C to 1 Ti; H to 1 Si and 1 Ti; Ti to a spectator's I"}, "after": {"eV_against_the_top_on_the_structures_mesh": -0.58, "parting_C2–H4_Å": 2.59, "bonded": "C to 1 Si and 1 Ti; H to 1 Si and 1 Ti; Ti to a spectator's I"}}, "at_the_top": {"bonds_to_the_slab_Å": {"C2–Ti(s)": [2.42], "H4–Si(s)": [1.68], "H4–Ti(s)": [1.9]}, "own_bonds_Å": {"Ti1–C2": 2.04, "C2–H3": 1.11, "C2–H5": 1.12, "Ti1–Cl6": 2.23, "Ti1–Cl7": 2.23, "Ti1–Cl8": 2.23}, "bader_charge_e": -0.9, "bader_charges_e": {"Ti1": 1.85, "C2": -0.75, "H3": 0.03, "H4": -0.39, "H5": 0.03, "Cl6": -0.55, "Cl7": -0.54, "Cl8": -0.56}, "work_function_eV": {"the_layer_alone": 4.99, "with_it": 5.49}, "wavenumbers_cm-1": "786i 29 44 55 72 92 99 128 137 171 210 300 349 367 404 453 554 688 820 1074 1183 1301 2793 2899", "to_the_nearest_spectators_Å": ["Ti1–I(l) 3.20", "H3–I(l) 2.89", "Cl8–I(l) 3.64"], "structure_Å": "Ti1 0.00 0.00 3.26; C2 0.23 0.42 1.28; H3 -0.15 1.44 1.53; H4 -0.85 -0.54 0.47; H5 1.34 0.36 1.44; Cl6 1.78 -0.93 4.23; Cl7 0.10 2.03 4.19; Cl8 -2.10 -0.55 3.79; Ti(s) -0.09 0.21 -1.10; Si(s) -1.29 -2.03 -0.15; I(l) -0.08 -2.94 1.99; I(l) -1.92 3.71 1.36; I(l) -3.80 0.44 0.72"}}, "notes": ["Ti(CH3)Cl3* is bound differently on the clean face (Ti to 3 Si and 1 Ti; C to 1 Si; Cl to 1 Si), so the two faces' values are of unlike states.", "The two faces' tops are bound in unlike ways, so their difference includes a change of path.", "In RPBE the reactant lies above the free molecule at this structure, so barriers and rates from that state mean little there."], "doubts": ["Some of these results are doubtful; see the notes after them."], "notes_on_the_results": {"doubts": ["In rev-vdW-DF2 1 of 5 starts of Ti(CH3)Cl3* didn't stay as they were. The lowest of those moved an atom of the surface by 2.3 Å, 0.44 eV above the given state.", "In rev-vdW-DF2 1 of 5 starts of Ti(CH3)Cl3* on the clean face didn't stay as they were. The lowest of those became TiCl3* + CH3*, 0.35 eV below the given state, which may be short-lived.", "H*, with the layer, moves an atom of the slab by about 1.15 Å, so it doesn't simply lie on the face as that was cut.", "The top, with the layer, moves an atom of the slab by about 1.01 Å, so it doesn't simply lie on the face as that was cut."]}, "run_times": ["a search for a fragment's layers with the learned potential PET-MAD (90 atoms): 1,979 s on 16 vCPUs (AMD EPYC).", "anneals by molecular dynamics, and relaxations with a learned potential, and not DFT (80 atoms): 102 s on one shared H100.", "relaxations with a learned potential, and not DFT (80 atoms): 1 s on one shared H100.", "rev-vdW-DF2 relaxation of a slab in our DFT code, 5 runs (80 atoms): 59 to 209 s each on 16 vCPUs (AMD EPYC).", "rev-vdW-DF2 single point on a slab in our DFT code, with a search for lower electronic states, 4 runs (80 to 88 atoms): 53 to 300 s each on 16 vCPUs (AMD EPYC, Intel Xeon).", "a search for a fragment's poses with the learned potential PET-MAD (80 atoms): 758 s on 16 vCPUs (AMD EPYC).", "a search for a step's saddles with the learned potential PET-MAD, 3 runs (80 to 88 atoms): 802 to 2,663 s each on 16 vCPUs (AMD EPYC).", "a search for a fragment's poses among spectators with the learned potential PET-MAD (88 atoms): 1,225 s on 16 vCPUs (Intel Xeon).", "rev-vdW-DF2 search for a saddle and its ends in our DFT code, with the learned potential PET-MAD choosing the steps, 3 runs (88 atoms): 576 to 1,816 s each on 16 vCPUs (AMD EPYC, Intel Xeon).", "r²SCAN+rVV10 single point on a slab in our DFT code, with a search for lower electronic states, 2 runs (80 to 88 atoms): 117 to 222 s each on 16 vCPUs (AMD EPYC).", "optB88-vdW single point on a slab in our DFT code, with a search for lower electronic states, 2 runs (80 to 88 atoms): 125 to 179 s each on 16 vCPUs (Intel Xeon).", "RPBE single point on a slab in our DFT code, with a search for lower electronic states, 2 runs (80 to 88 atoms): 54 to 68 s each on 16 vCPUs (AMD EPYC, Intel Xeon).", "rev-vdW-DF2 force constants of an adsorbate by finite differences in our DFT code, 2 runs (88 atoms): 340 to 347 s each on 16 vCPUs (AMD EPYC)."]}